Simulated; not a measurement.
{"formula": "GdCrTeO6", "space_group": "P-31c", "property": "infrared spectrum", "method": {"name": "r²SCAN+U (U = 1 eV on Cr), from the harmonic vibrations at Γ and the Born charges, with those charges from Berry phases, and with the electronic permittivity in HSE06", "program": "dft", "known_error": "In our tests of r²SCAN on 200 measured infrared and Raman lines of 41 crystals, half of the frequencies were within 1.6% and nine in ten within 7%, soft ones worst, but no intensity was compared with a measurement; none of those tests was on a magnet."}, "notes": ["In our tests HSE06's electronic permittivity was 5% below the measured one in MnO, and 7 to 25% below PBEsol+U's in four oxides.", "By symmetry, the optical modes are 3A1g + 8Eg, seen in Raman spectra alone; 5A2u + 9Eu, seen in infrared spectra alone; and 4A1u + 5A2g, seen in neither.", "Only a few kinds of bond are examined in naming a mode's motion, so it may also stretch others.", "The magnetic order has less symmetry than the atoms, and the modes are averaged over its domains, so any splitting that it causes is left out.", "The lines are at their harmonic, transverse frequencies. Stability away from Γ wasn't calculated. Intensities are areas, averaged over directions and for a mole of the formula as it's written. A relative one has the largest as 100, and is null where symmetry forbids the line. Brackets give the direction of the field that is absorbed. Only the main shares of the kinetic energy are given.", "The values leave out spin–orbit coupling.", "The remaining notes are on the crystal's structure and ground state.", "In our tests on oxides, the gap in r²SCAN with a U missed measured ones by 0.5 eV on average, and was about as often too wide as too narrow.", "r²SCAN+U can choose the wrong magnetic order, or give one to a crystal that really has none."], "caution": "The crystal's structure or ground state is in some doubt; see the notes after the results.", "values": {"infrared_active_lines": 14, "strongest_line_cm-1": 468, "its_intensity_km_per_mol": 2364, "total_intensity_km_per_mol": 6757, "highest_polar_longitudinal_frequency_cm-1": 744, "lines": [{"frequency_cm-1": 102, "symmetry": "Eu (⊥ c)", "relative_intensity": 0, "raman_active": false, "kinetic_energy": "Gd 99%"}, {"frequency_cm-1": 103, "symmetry": "Eg", "relative_intensity": null, "raman_active": true, "kinetic_energy": "Te 48%, O 33%, Cr 19%"}, {"frequency_cm-1": 135, "symmetry": "Eu (⊥ c)", "relative_intensity": 14, "raman_active": false, "kinetic_energy": "Gd 63%, Te 16%"}, {"frequency_cm-1": 140, "symmetry": "A2g", "relative_intensity": null, "raman_active": false, "kinetic_energy": "Te 55%, O 34%"}, {"frequency_cm-1": 141, "symmetry": "A2u (∥ c)", "relative_intensity": 10, "raman_active": false, "kinetic_energy": "Gd 54%, O 34%"}, {"frequency_cm-1": 177, "symmetry": "A1u", "relative_intensity": null, "raman_active": false, "kinetic_energy": "Gd 98%"}, {"frequency_cm-1": 215, "symmetry": "A2g", "relative_intensity": null, "raman_active": false, "kinetic_energy": "Cr 65%, Te 24%"}, {"frequency_cm-1": 217, "symmetry": "A2u (∥ c)", "relative_intensity": 1, "raman_active": false, "kinetic_energy": "Cr 53%, Te 36%"}, {"frequency_cm-1": 219, "symmetry": "Eu (⊥ c)", "relative_intensity": 1, "raman_active": false, "kinetic_energy": "O 98%"}, {"frequency_cm-1": 255, "symmetry": "Eg", "relative_intensity": null, "raman_active": true, "kinetic_energy": "O 96%"}, {"frequency_cm-1": 281, "symmetry": "A2u (∥ c)", "relative_intensity": 4, "raman_active": false, "kinetic_energy": "O 78%"}, {"frequency_cm-1": 317, "symmetry": "A2g", "relative_intensity": null, "raman_active": false, "kinetic_energy": "O 87%"}, {"frequency_cm-1": 330, "symmetry": "Eu (⊥ c)", "relative_intensity": 25, "raman_active": false, "kinetic_energy": "O 83%, Te 16%"}, {"frequency_cm-1": 339, "symmetry": "A1u", "relative_intensity": null, "raman_active": false, "kinetic_energy": "O 100%"}, {"frequency_cm-1": 346, "symmetry": "Eg", "relative_intensity": null, "raman_active": true, "kinetic_energy": "O 80%, Te 20%"}, {"frequency_cm-1": 370, "symmetry": "A1g", "relative_intensity": null, "raman_active": true, "kinetic_energy": "O 100%"}, {"frequency_cm-1": 375, "symmetry": "Eu (⊥ c)", "relative_intensity": 0, "raman_active": false, "kinetic_energy": "Cr 59%, Te 28%"}, {"frequency_cm-1": 381, "symmetry": "Eg", "relative_intensity": null, "raman_active": true, "kinetic_energy": "Cr 63%, Te 21%, O 16%"}, {"frequency_cm-1": 468, "symmetry": "Eu (⊥ c)", "relative_intensity": 100, "raman_active": false, "kinetic_energy": "O 81%, Cr 17%", "motion": "stretches Cr–O"}, {"frequency_cm-1": 482, "symmetry": "Eg", "relative_intensity": null, "raman_active": true, "kinetic_energy": "O 88%", "motion": "stretches Cr–O"}, {"frequency_cm-1": 499, "symmetry": "Eu (⊥ c)", "relative_intensity": 31, "raman_active": false, "kinetic_energy": "O 95%", "motion": "stretches Cr–O"}, {"frequency_cm-1": 507, "symmetry": "Eg", "relative_intensity": null, "raman_active": true, "kinetic_energy": "O 95%", "motion": "stretches Cr–O"}, {"frequency_cm-1": 527, "symmetry": "A2u (∥ c)", "relative_intensity": 27, "raman_active": false, "kinetic_energy": "O 71%, Cr 25%", "motion": "stretches Cr–O"}, {"frequency_cm-1": 549, "symmetry": "A2g", "relative_intensity": null, "raman_active": false, "kinetic_energy": "O 88%", "motion": "stretches Cr–O"}, {"frequency_cm-1": 575, "symmetry": "Eu (⊥ c)", "relative_intensity": 15, "raman_active": false, "kinetic_energy": "O 99%", "motion": "stretches Te–O"}, {"frequency_cm-1": 587, "symmetry": "A1g", "relative_intensity": null, "raman_active": true, "kinetic_energy": "O 100%", "motion": "stretches Cr–O"}, {"frequency_cm-1": 592, "symmetry": "A1u", "relative_intensity": null, "raman_active": false, "kinetic_energy": "O 100%", "motion": "stretches Cr–O"}, {"frequency_cm-1": 599, "symmetry": "Eg", "relative_intensity": null, "raman_active": true, "kinetic_energy": "O 98%", "motion": "stretches Te–O"}, {"frequency_cm-1": 606, "symmetry": "A2u (∥ c)", "relative_intensity": 38, "raman_active": false, "kinetic_energy": "O 85%", "motion": "stretches Te–O"}, {"frequency_cm-1": 659, "symmetry": "Eu (⊥ c)", "relative_intensity": 20, "raman_active": false, "kinetic_energy": "O 94%", "motion": "stretches Te–O"}, {"frequency_cm-1": 674, "symmetry": "Eg", "relative_intensity": null, "raman_active": true, "kinetic_energy": "O 94%", "motion": "stretches Te–O"}, {"frequency_cm-1": 709, "symmetry": "A1u", "relative_intensity": null, "raman_active": false, "kinetic_energy": "O 99%", "motion": "stretches Te–O"}, {"frequency_cm-1": 714, "symmetry": "A1g", "relative_intensity": null, "raman_active": true, "kinetic_energy": "O 100%", "motion": "stretches Te–O"}, {"frequency_cm-1": 738, "symmetry": "A2g", "relative_intensity": null, "raman_active": false, "kinetic_energy": "O 80%", "motion": "stretches Te–O"}]}, "structure": {"cell": {"a": 5.137, "c": 9.899}, "sites": [["Gd", "2b", 0, 0, 0], ["Cr", "2c", "1/3", "2/3", 0.25], ["Te", "2d", "2/3", "1/3", 0.25], ["O", "12i", 0.0089, 0.3684, 0.6418]], "relaxed_in": "r²SCAN+U (U = 1 eV on Cr)", "starting_structure": "a calculated one from the Materials Project"}, "ground_state": {"method": "r²SCAN+U", "program": "dft", "energy_above_hull_meV_per_atom": 0, "magnetic_order": "antiferromagnetic"}, "notes_on_the_results": {"notes": ["The Born charges, as means over directions and each element's atoms, are 4.43 for Gd, 2.94 for Cr, 5.10 for Te and −2.08 for O. A line's dipole needn't follow from the mean Born charges, since their principal values run from 2.03 to 3.40 for Cr and from −2.73 to −1.11 for O.", "The remaining notes are on the crystal's structure and ground state.", "Learned potentials relaxed some other structures of this formula and put them higher, and DFT didn't calculate them, so one may still be lower."]}, "run_times": {"this_property": ["r²SCAN+U finite-difference Γ-point phonons with their ground state (36 atoms, 24 k-points, spin-polarised): 20 min on 16 vCPUs (AMD EPYC).", "r²SCAN+U single point with Berry-phase polarisation, 28 runs (36 atoms, 45 k-points, spin-polarised): 19 s to 2.5 min each on 16 vCPUs, summing to 28 min.", "HSE06 single point (36 atoms, 6 k-points, spin-polarised): 36 s on 16 vCPUs (AMD EPYC).", "HSE06 DFPT permittivity and Born charges with their ground state (36 atoms, 6 k-points, further k-points of its own for the field's response, spin-polarised): 7.8 min on 32 vCPUs (Intel Xeon).", "Together these used 17 vCPU-hours."]}}